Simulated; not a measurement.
{"formula": "La2GdMg3Ir2Pd", "space_group": "Amm2", "property": "Mössbauer parameters", "of": {"nucleus": "155Gd"}, "method": {"name": "r²SCAN", "program": "dft", "known_error": "In our tests its isomer shifts missed 17 measured ones by 0.02 mm/s on average, of a range of 0.7."}, "notes": ["The parameters are for atoms at rest. Velocities are for the γ ray of 86.5 keV. The coupling is eQVzz, for the ground level's tabulated quadrupole moment Q of +1270 mb (Stone, IAEA, INDC(NDS)-0833, 2021).", "The isomer shift is against a source in SmPd₃, from the density at the nucleus by a straight line that is fitted to the measured shifts of 17 sites. Thirteen of those sites are in closely related silicides, and none is in an oxide. In our tests on three metals, Vzz was 0.4 to 1.6 times the measured one.", "Spin–orbit coupling is left out, which can move the gradients at and beside Gd and Ir. In our tests it moved some heavy elements' by next to nothing, and Bi's in Bi₂Se₃ by over half.", "The gradients are those of the magnetic state, whose order, uneven filling of the orbitals or slight distortion can give a site a gradient or an asymmetry that the structure's symmetry forbids.", "Where the asymmetry is near 1, the signs and Vzz's axis say little.", "The remaining notes are on the crystal's structure and ground state.", "r²SCAN can choose the wrong magnetic order in a metal."], "caution": "The crystal's structure or ground state is in some doubt; see the notes after the results.", "structure": {"cell": {"a": 4.102, "b": 13.067, "c": 7.474}, "sites": [["La", "4d", 0, 0.2124, 0], ["Gd", "2a", 0, 0, 0.3696], ["Mg", "2b", 0.5, 0, 0.0336], ["Mg", "4e", 0.5, 0.1174, 0.6643], ["Ir", "4e", 0.5, 0.1626, 0.2872], ["Pd", "2a", 0, 0, 0.7823]], "relaxed_in": "r²SCAN", "starting_structure": "a calculated one from the Open Quantum Materials Database"}, "values": {"sites": {"Gd": {"isomer_shift_mm_per_s": 0.18, "quadrupole_coupling_mm_per_s": 3.07, "Vzz_1e21_V_per_m2": 6.97, "asymmetry": 0.98}}}, "ground_state": {"method": "r²SCAN", "program": "dft", "energy_above_hull_meV_per_atom": 3, "magnetic_order": "ferromagnetic", "kind_of_order_is_decided_in_this_method": false}, "notes_on_the_results": {"notes": ["At Gd the asymmetry is so near 1 that the quadrupole coupling and Vzz have no sign.", "No hyperfine field is given, since in our tests at Eu and Gd its contact part was 3 to 8 times the whole measured field.", "The remaining notes are on the crystal's structure and ground state.", "The magnetic order is undecided, since the lowest states are too close to rank with confidence."]}, "run_times": {"this_property": ["r²SCAN single point with electric field gradients, 2 runs (9 atoms, spin-polarised): 2.5 min (1,040 k-points) and 3.7 min (1,920 k-points) on 16 vCPUs (Intel Xeon)."]}}